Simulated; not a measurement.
{"material": "amorphous BeO on monolayer WS₂", "family": "amorphous insulators on monolayer channels", "design": {"channel": "WS2", "host": "Be", "guest": null, "share": 0.5, "nitrogen": 0}, "what": "one periodic stack of amorphous BeO and monolayer WS₂, with two interfaces", "formula": "Be84W12H8O88S24", "method": "A stack is periodic, with one perfect trigonal prismatic sheet of 12 formula units between the two faces of a film of the insulator. The film was melted and quenched alone by the learned potential PET-MAD, with every mass set to 25 u, and four hydrogens on each face, which extra anions balance (two H₂O in an oxide). Restraints kept it within 21 Å, the anions apart, and each hydrogen on an anion near its face. That potential, with D3's dispersion, laid the sheet on the film and set the stack's height. Then r²SCAN+rVV10 relaxed its atoms for up to about eight steps at Γ, and r²SCAN at one other k-point lined up the sheet and the film's middle by the potentials at their atoms. The insulator's edges are medians over 6 cells of the glass alone, which PET-MAD quenched and r²SCAN relaxed. They are from PBE0 with 1/ε∞ of exact exchange, in one snapshot of PET-MAD's zero-point and 300 K vibrations. The sheet is cut from the 2H crystal, as r²SCAN+rVV10 relaxes that. Its edges are the free sheet's in HSE06, each moved as spin–orbit coupling moves r²SCAN's. The code is our DFT code, but for the crystal, the spin–orbit shifts and the glass's ε∞, which are VASP's.", "check_against_measurements": {"summary": "This method failed its check, against 20 barriers for holes by photoemission on MoS₂ and WS₂ of one or more layers. A change of insulator was 1.31 eV off (root mean square), where 0.5 was allowed and predicting no change gives 1.28. The values were 1.0 eV off, and the worst, one each of TiO₂ and ZnO, 2.5 eV. Three changes of channel on silica were 0.95 eV off, against 0.57. Six conduction edges by internal photoemission were from 0.4 eV too low to 1.4 eV too high. These figures are from before hydrogen was tethered to the anions in the melt. The channel's gap, which the barrier for electrons subtracts, is unchecked, as are the density, the permittivity and the bonds.", "properties": {}}, "caveats": ["The barriers rest on the dipoles of the film's faces, which the potential and the assumed amount of hydrogen set, and the standard errors leave that out. The potential feels no long-range field, and nothing keeps a film unpolarised. So a stack's barriers are for the film's middle, between faces whose own can differ by 2 eV. An insulator that is grown on a sheet may meet it quite differently, and its screening of the sheet's gap isn't included.", "A stack has a gap if r²SCAN gives it over 0.3 eV at its one k-point. The others are averaged in, and the mean is unsound if they are the majority.", "By our own rule, a cell is partly crystallised if its cations' strongest Bragg peak is over half a perfect crystal's. Glassy ones have 0.15 to 0.4 of it, and some lie between.", "The hybrid's gaps of these glasses can miss those of real films by about 2 eV either way. Silica's is 9.9 eV against a measured 8.9 (Afanas'ev and Stesmans, 2000).", "The quick quench leaves defects in some films, such as molecules of water, or silicon with under four anions."], "this_stack": {"electron_barrier_ev": 3.367, "hole_barrier_ev": 2.878, "r2scan_gap_at_one_k_point_ev": 2.427}, "mean_of_all_stacks": {"electron_barrier_ev": 3.694, "hole_barrier_ev": 2.551, "percent_with_a_gap": 100.0}, "partly_crystallised": false, "strongest_bragg_peak_of_the_cations": 0.144, "closest_pair_across_without_hydrogen": {"atoms": "S–Be", "angstrom": 2.6}, "hydrogens_on_no_anion": 0, "oxygens_with_two_or_more_hydrogens": 0, "quench_ps": 15.6, "structure_from_learned_potential": {"lattice_angstrom": [[10.97, 0.0, 0.0], [-5.485, 9.5, 0.0], [0.0, 0.0, 24.918]], "sites_fractional": [["W", 0.1463, 0.6595, 0.0742], ["S", 0.8131, 0.3252, 0.0117], ["S", 0.8124, 0.3263, 0.1371], ["W", 0.3128, 0.9928, 0.0741], ["S", 0.9797, 0.6599, 0.0112], ["S", 0.9789, 0.6598, 0.1365], ["W", 0.1474, 0.1596, 0.0739], ["S", 0.8128, 0.8272, 0.0119], ["S", 0.813, 0.8258, 0.1368], ["W", 0.3135, 0.4935, 0.0738], ["S", 0.9775, 0.1591, 0.0135], ["S", 0.9806, 0.16, 0.137], ["W", 0.4787, 0.8247, 0.0747], ["S", 0.1455, 0.4923, 0.0114], ["S", 0.1472, 0.4937, 0.137], ["W", 0.4795, 0.3263, 0.0732], ["S", 0.1467, 0.9932, 0.0113], ["S", 0.1465, 0.9936, 0.1368], ["W", 0.646, 0.6593, 0.074], ["S", 0.3121, 0.3263, 0.0106], ["S", 0.3139, 0.327, 0.1363], ["W", 0.8119, 0.9918, 0.075], ["S", 0.4804, 0.6601, 0.0111], ["S", 0.48, 0.6588, 0.1371], ["W", 0.6456, 0.1594, 0.0745], ["S", 0.3132, 0.826, 0.0116], ["S", 0.3125, 0.8264, 0.1372], ["W", 0.8128, 0.4927, 0.0738], ["S", 0.48, 0.159, 0.011], ["S", 0.4793, 0.1607, 0.1365], ["W", 0.98, 0.8267, 0.074], ["S", 0.6473, 0.4937, 0.0108], ["S", 0.6457, 0.4919, 0.1359], ["W", 0.9796, 0.3273, 0.0748], ["S", 0.6452, 0.992, 0.0126], ["S", 0.6457, 0.9926, 0.1373], ["Be", 0.5151, 0.3935, 0.8683], ["Be", 0.7084, 0.3087, 0.6249], ["Be", 0.4998, 0.9343, 0.3669], ["Be", 0.2963, 0.3666, 0.8499], ["O", 0.8307, 0.806, 0.8848], ["Be", 0.1616, 0.953, 0.7815], ["O", 0.0617, 0.3188, 0.5573], ["Be", 0.7805, 0.5919, 0.5075], ["O", 0.7567, 0.0947, 0.5082], ["O", 0.5411, 0.8074, 0.3769], ["O", 0.5441, 0.1663, 0.7601], ["O", 0.5978, 0.5471, 0.888], ["Be", 0.1131, 0.9614, 0.6652], ["O", 0.1474, 0.5083, 0.7552], ["O", 0.4219, 0.1175, 0.5679], ["O", 0.5933, 0.8452, 0.2684], ["O", 0.7113, 0.649, 0.5479], ["O", 0.6173, 0.886, 0.7718], ["Be", 0.4582, 0.0749, 0.5034], ["O", 0.9566, 0.2544, 0.7797], ["O", 0.8583, 0.1176, 0.616], ["O", 0.2574, 0.7181, 0.6835], ["O", 0.598, 0.2283, 0.4984], ["O", 0.3488, 0.516, 0.6922], ["Be", 0.599, 0.3476, 0.3483], ["Be", 0.1396, 0.2348, 0.45], ["Be", 0.7551, 0.6467, 0.8725], ["O", 0.4811, 0.9449, 0.5081], ["Be", 0.3293, 0.4944, 0.437], ["Be", 0.8692, 0.8629, 0.4023], ["Be", 0.8815, 0.0702, 0.4723], ["O", 0.1048, 0.9869, 0.8335], ["Be", 0.1665, 0.1375, 0.8659], ["O", 0.0977, 0.714, 0.7773], ["O", 0.1683, 0.1206, 0.4342], ["Be", 0.4614, 0.044, 0.7979], ["O", 0.0394, 0.0687, 0.9104], ["O", 0.7655, 0.3423, 0.8759], ["Be", 0.9835, 0.4084, 0.7845], ["Be", 0.9565, 0.9514, 0.7388], ["O", 0.0114, 0.4951, 0.8418], ["Be", 0.3516, 0.6519, 0.6692], ["Be", 0.9961, 0.4634, 0.6499], ["Be", 0.6845, 0.7932, 0.7756], ["O", 0.0076, 0.8704, 0.3894], ["O", 0.4667, 0.591, 0.3094], ["O", 0.3371, 0.0416, 0.4629], ["O", 0.3055, 0.9591, 0.7899], ["Be", 0.3468, 0.3903, 0.7219], ["O", 0.8139, 0.9548, 0.4264], ["O", 0.6534, 0.8751, 0.562], ["O", 0.3238, 0.411, 0.5873], ["Be", 0.5412, 0.8298, 0.614], ["O", 0.7254, 0.7138, 0.3953], ["O", 0.2778, 0.5878, 0.4139], ["O", 0.7376, 0.1376, 0.7129], ["O", 0.9183, 0.0547, 0.7122], ["O", 0.4405, 0.6724, 0.6186], ["Be", 0.1181, 0.5575, 0.4167], ["O", 0.0968, 0.9588, 0.726], ["Be", 0.6501, 0.5299, 0.5897], ["Be", 0.5287, 0.7456, 0.3184], ["Be", 0.3483, 0.3777, 0.5291], ["O", 0.6206, 0.0875, 0.3674], ["O", 0.3599, 0.2811, 0.8735], ["Be", 0.7991, 0.6766, 0.7769], ["Be", 0.9369, 0.0581, 0.6521], ["O", 0.8206, 0.3885, 0.7686], ["Be", 0.1773, 0.386, 0.599], ["O", 0.0547, 0.476, 0.4751], ["O", 0.5293, 0.0006, 0.8457], ["O", 0.2217, 0.9369, 0.6346], ["O", 0.4565, 0.4938, 0.4128], ["Be", 0.5652, 0.3486, 0.4626], ["Be", 0.0296, 0.0111, 0.5631], ["Be", 0.8727, 0.1513, 0.7376], ["Be", 0.8266, 0.4835, 0.7169], ["O", 0.5544, 0.4368, 0.3207], ["O", 0.1927, 0.2944, 0.7333], ["Be", 0.9521, 0.3456, 0.4293], ["O", 0.0962, 0.6972, 0.4301], ["O", 0.9116, 0.5814, 0.5233], ["Be", 0.8424, 0.4634, 0.5632], ["Be", 0.2636, 0.0286, 0.5826], ["O", 0.1452, 0.2573, 0.8385], ["O", 0.839, 0.8306, 0.7681], ["Be", 0.7124, 0.0821, 0.649], ["Be", 0.6558, 0.7487, 0.5304], ["O", 0.7384, 0.5618, 0.7311], ["O", 0.9203, 0.0121, 0.527], ["O", 0.6922, 0.3549, 0.6824], ["O", 0.2831, 0.0351, 0.3612], ["Be", 0.3877, 0.7352, 0.4025], ["O", 0.6795, 0.4023, 0.5782], ["Be", 0.434, 0.5278, 0.6304], ["Be", 0.535, 0.9473, 0.2695], ["Be", 0.1455, 0.0103, 0.3886], ["Be", 0.4929, 0.048, 0.5992], ["Be", 0.5081, 0.2787, 0.7695], ["Be", 0.2898, 0.8991, 0.3413], ["Be", 0.6631, 0.82, 0.4202], ["Be", 0.8102, 0.0285, 0.5594], ["Be", 0.7244, 0.2076, 0.4862], ["O", 0.5927, 0.3844, 0.8148], ["O", 0.4776, 0.375, 0.7315], ["O", 0.6393, 0.1107, 0.2599], ["O", 0.0226, 0.0003, 0.6263], ["Be", 0.2795, 0.583, 0.8008], ["Be", 0.8811, 0.4554, 0.3591], ["O", 0.1692, 0.0374, 0.5399], ["Be", 0.0896, 0.3656, 0.4988], ["Be", 0.7553, 0.4233, 0.8218], ["O", 0.9779, 0.5533, 0.6901], ["Be", 0.3549, 0.834, 0.5421], ["O", 0.5707, 0.7754, 0.8668], ["Be", 0.7711, 0.6025, 0.4004], ["O", 0.0064, 0.4414, 0.3764], ["Be", 0.5343, 0.2789, 0.5465], ["Be", 0.0619, 0.6243, 0.4924], ["Be", 0.719, 0.8538, 0.8885], ["Be", 0.0977, 0.2571, 0.782], ["O", 0.3579, 0.8581, 0.4043], ["O", 0.8418, 0.6049, 0.8296], ["Be", 0.5233, 0.6187, 0.8495], ["Be", 0.6152, 0.452, 0.687], ["O", 0.8823, 0.3817, 0.6044], ["Be", 0.5121, 0.8416, 0.8237], ["O", 0.1373, 0.7727, 0.3287], ["Be", 0.1782, 0.4222, 0.7082], ["Be", 0.0257, 0.7318, 0.3781], ["Be", 0.9208, 0.3726, 0.8787], ["O", 0.8762, 0.5906, 0.3673], ["O", 0.69, 0.5203, 0.4545], ["Be", 0.5978, 0.6036, 0.4407], ["Be", 0.6408, 0.9649, 0.7204], ["Be", 0.9933, 0.6174, 0.8201], ["Be", 0.9362, 0.1229, 0.9148], ["O", 0.7779, 0.0116, 0.9041], ["Be", 0.2556, 0.8026, 0.7926], ["Be", 0.6944, 0.2501, 0.7325], ["O", 0.9762, 0.2791, 0.9013], ["O", 0.5912, 0.7245, 0.4738], ["Be", 0.6717, 0.2299, 0.3964], ["O", 0.4078, 0.8823, 0.6023], ["Be", 0.6771, 0.175, 0.3168], ["O", 0.621, 0.9203, 0.663], ["O", 0.6384, 0.147, 0.6165], ["Be", 0.2211, 0.0696, 0.4825], ["Be", 0.618, 0.9554, 0.5183], ["O", 0.6137, 0.636, 0.7927], ["Be", 0.4727, 0.4959, 0.3529], ["Be", 0.5714, 0.5542, 0.2805], ["Be", 0.5975, 0.4998, 0.7699], ["O", 0.4629, 0.3458, 0.511], ["O", 0.9994, 0.2314, 0.4528], ["Be", 0.3871, 0.1162, 0.4064], ["O", 0.7926, 0.2883, 0.4364], ["Be", 0.2456, 0.8177, 0.4521], ["O", 0.0938, 0.3971, 0.6509], ["O", 0.2187, 0.7548, 0.5127], ["Be", 0.284, 0.8386, 0.645], ["O", 0.3585, 0.5175, 0.8316], ["O", 0.6666, 0.6506, 0.2387], ["Be", 0.1202, 0.6334, 0.7249], ["O", 0.349, 0.7429, 0.807], ["O", 0.2463, 0.378, 0.4811], ["O", 0.7307, 0.3286, 0.3364], ["Be", 0.9831, 0.9333, 0.8752], ["O", 0.5342, 0.2634, 0.4032], ["Be", 0.9473, 0.279, 0.5986], ["O", 0.4181, 0.9058, 0.3087], ["O", 0.5697, 0.513, 0.64], ["H", 0.1396, 0.6949, 0.3124], ["H", 0.74, 0.6388, 0.2231], ["H", 0.6326, 0.8065, 0.2431], ["H", 0.6972, 0.1498, 0.2287], ["H", 0.0559, 0.2945, 0.8765], ["H", 0.7146, 0.042, 0.8911], ["H", 0.6877, 0.2487, 0.8813], ["H", 0.4661, 0.9718, 0.876]]}, "structure_after_r2scan": {"lattice_angstrom": [[10.97, 0.0, 0.0], [-5.485, 9.5, 0.0], [0.0, 0.0, 24.918]], "sites_fractional": [["W", 0.0633, 0.6257, 0.0799], ["S", 0.7303, 0.2924, 0.0169], ["S", 0.7302, 0.2925, 0.1424], ["W", 0.2301, 0.9585, 0.0802], ["S", 0.8964, 0.6259, 0.0167], ["S", 0.8966, 0.6258, 0.1427], ["W", 0.0647, 0.1253, 0.0801], ["S", 0.7302, 0.7924, 0.0163], ["S", 0.7295, 0.7933, 0.1421], ["W", 0.2303, 0.4588, 0.0797], ["S", 0.8989, 0.1265, 0.0178], ["S", 0.8968, 0.1253, 0.1427], ["W", 0.3962, 0.7914, 0.0794], ["S", 0.0639, 0.46, 0.0169], ["S", 0.0641, 0.4594, 0.1429], ["W", 0.397, 0.2924, 0.0796], ["S", 0.0641, 0.9582, 0.0173], ["S", 0.0635, 0.9584, 0.1433], ["W", 0.5633, 0.6255, 0.0794], ["S", 0.23, 0.2918, 0.0165], ["S", 0.2309, 0.2926, 0.1428], ["W", 0.7298, 0.9589, 0.0793], ["S", 0.3965, 0.6249, 0.0162], ["S", 0.397, 0.6254, 0.1426], ["W", 0.5629, 0.1254, 0.0796], ["S", 0.2296, 0.7922, 0.0167], ["S", 0.2303, 0.7917, 0.1429], ["W", 0.7296, 0.4594, 0.0798], ["S", 0.3962, 0.1251, 0.0166], ["S", 0.3971, 0.126, 0.1428], ["W", 0.8967, 0.7926, 0.08], ["S", 0.5633, 0.4586, 0.0165], ["S", 0.5628, 0.4591, 0.1427], ["W", 0.8978, 0.2932, 0.0799], ["S", 0.5627, 0.9588, 0.0164], ["S", 0.5623, 0.9579, 0.1422], ["Be", 0.5286, 0.4024, 0.8679], ["Be", 0.7237, 0.3153, 0.6237], ["Be", 0.5203, 0.9402, 0.3634], ["Be", 0.308, 0.377, 0.8524], ["O", 0.8408, 0.8151, 0.8847], ["Be", 0.1768, 0.9707, 0.7826], ["O", 0.0781, 0.3229, 0.5559], ["Be", 0.7969, 0.5974, 0.5045], ["O", 0.7728, 0.0989, 0.5067], ["O", 0.5604, 0.8114, 0.3728], ["O", 0.5562, 0.173, 0.759], ["O", 0.6121, 0.5563, 0.8869], ["Be", 0.1308, 0.9723, 0.665], ["O", 0.1603, 0.514, 0.7548], ["O", 0.4383, 0.1248, 0.5665], ["O", 0.6193, 0.8591, 0.2667], ["O", 0.7257, 0.6526, 0.5448], ["O", 0.6352, 0.8934, 0.7709], ["Be", 0.4735, 0.0805, 0.5023], ["O", 0.9693, 0.2591, 0.7797], ["O", 0.8717, 0.1213, 0.614], ["O", 0.2714, 0.7246, 0.6826], ["O", 0.6147, 0.2333, 0.4968], ["O", 0.3636, 0.5223, 0.6915], ["Be", 0.6175, 0.3474, 0.3469], ["Be", 0.1571, 0.2405, 0.4479], ["Be", 0.7681, 0.6562, 0.8712], ["O", 0.4968, 0.9513, 0.5075], ["Be", 0.3476, 0.4995, 0.434], ["Be", 0.8875, 0.8684, 0.399], ["Be", 0.8986, 0.074, 0.4704], ["O", 0.1142, 0.0001, 0.834], ["Be", 0.1726, 0.1475, 0.8678], ["O", 0.1088, 0.7178, 0.7762], ["O", 0.1857, 0.1262, 0.4318], ["Be", 0.4737, 0.0522, 0.7977], ["O", 0.044, 0.0771, 0.9119], ["O", 0.7787, 0.3527, 0.8765], ["Be", 0.9956, 0.413, 0.7844], ["Be", 0.9696, 0.9578, 0.7383], ["O", 0.0253, 0.5003, 0.8419], ["Be", 0.3647, 0.6572, 0.668], ["Be", 0.0118, 0.4661, 0.6487], ["Be", 0.6981, 0.7958, 0.7744], ["O", 0.0262, 0.8762, 0.3861], ["O", 0.5006, 0.6, 0.3039], ["O", 0.3528, 0.0462, 0.4613], ["O", 0.316, 0.9685, 0.7913], ["Be", 0.3636, 0.3994, 0.7225], ["O", 0.8319, 0.9595, 0.424], ["O", 0.667, 0.8774, 0.5597], ["O", 0.3392, 0.414, 0.5862], ["Be", 0.5552, 0.8338, 0.6126], ["O", 0.7439, 0.719, 0.3917], ["O", 0.2968, 0.5938, 0.411], ["O", 0.7519, 0.1437, 0.7115], ["O", 0.9301, 0.0594, 0.7112], ["O", 0.4526, 0.6766, 0.6169], ["Be", 0.1377, 0.5636, 0.4143], ["O", 0.112, 0.9688, 0.726], ["Be", 0.6662, 0.5363, 0.5878], ["Be", 0.5578, 0.7528, 0.3146], ["Be", 0.365, 0.3822, 0.5276], ["O", 0.6462, 0.0916, 0.3655], ["O", 0.3731, 0.2915, 0.8746], ["Be", 0.8328, 0.6864, 0.774], ["Be", 0.9513, 0.0645, 0.651], ["O", 0.8334, 0.3937, 0.7683], ["Be", 0.1919, 0.3874, 0.5987], ["O", 0.0742, 0.4827, 0.4734], ["O", 0.5421, 0.0077, 0.8447], ["O", 0.239, 0.9472, 0.6343], ["O", 0.473, 0.4979, 0.4082], ["Be", 0.5829, 0.3526, 0.4604], ["Be", 0.047, 0.0189, 0.5621], ["Be", 0.8854, 0.1564, 0.7374], ["Be", 0.8412, 0.4874, 0.7159], ["O", 0.5755, 0.4378, 0.3191], ["O", 0.2103, 0.3038, 0.7361], ["Be", 0.9706, 0.3517, 0.4282], ["O", 0.1167, 0.7034, 0.4269], ["O", 0.9279, 0.587, 0.5207], ["Be", 0.8596, 0.4704, 0.5615], ["Be", 0.2802, 0.0385, 0.5819], ["O", 0.1557, 0.2697, 0.8416], ["O", 0.8536, 0.8335, 0.767], ["Be", 0.7268, 0.0877, 0.6477], ["Be", 0.6695, 0.7516, 0.5273], ["O", 0.7564, 0.5698, 0.7307], ["O", 0.9352, 0.014, 0.5256], ["O", 0.7075, 0.3616, 0.6811], ["O", 0.3018, 0.0409, 0.3589], ["Be", 0.4083, 0.7412, 0.3995], ["O", 0.696, 0.4087, 0.5766], ["Be", 0.449, 0.533, 0.6292], ["Be", 0.5585, 0.9603, 0.2661], ["Be", 0.1638, 0.0163, 0.386], ["Be", 0.5076, 0.0541, 0.5982], ["Be", 0.5214, 0.2868, 0.7688], ["Be", 0.3091, 0.9084, 0.3358], ["Be", 0.6811, 0.825, 0.4169], ["Be", 0.8244, 0.0297, 0.5578], ["Be", 0.7413, 0.2125, 0.4852], ["O", 0.606, 0.3922, 0.8143], ["O", 0.4949, 0.3842, 0.7301], ["O", 0.6696, 0.1229, 0.2586], ["O", 0.0408, 0.0106, 0.6254], ["Be", 0.2911, 0.5912, 0.8008], ["Be", 0.9018, 0.4615, 0.357], ["O", 0.1875, 0.0488, 0.5386], ["Be", 0.1087, 0.3724, 0.4975], ["Be", 0.7672, 0.4293, 0.8212], ["O", 0.9914, 0.5552, 0.6888], ["Be", 0.3703, 0.8392, 0.5411], ["O", 0.5793, 0.7815, 0.8663], ["Be", 0.7899, 0.6078, 0.397], ["O", 0.0254, 0.446, 0.3749], ["Be", 0.5517, 0.2853, 0.5448], ["Be", 0.0792, 0.6305, 0.4902], ["Be", 0.726, 0.8597, 0.8891], ["Be", 0.1128, 0.2674, 0.7841], ["O", 0.3813, 0.8655, 0.4027], ["O", 0.858, 0.6136, 0.8289], ["Be", 0.533, 0.6259, 0.8482], ["Be", 0.6307, 0.4594, 0.6859], ["O", 0.8989, 0.3868, 0.6023], ["Be", 0.526, 0.8486, 0.8218], ["O", 0.1571, 0.7801, 0.3246], ["Be", 0.1931, 0.4281, 0.7084], ["Be", 0.0462, 0.7386, 0.375], ["Be", 0.9325, 0.3807, 0.8798], ["O", 0.8966, 0.5969, 0.3642], ["O", 0.7074, 0.525, 0.4511], ["Be", 0.6143, 0.6076, 0.4369], ["Be", 0.6565, 0.9691, 0.719], ["Be", 0.0087, 0.6231, 0.8203], ["Be", 0.9378, 0.1281, 0.9148], ["O", 0.7798, 0.0172, 0.9043], ["Be", 0.2666, 0.8113, 0.7913], ["Be", 0.7072, 0.2546, 0.7317], ["O", 0.9839, 0.2863, 0.9045], ["O", 0.6067, 0.7282, 0.4702], ["Be", 0.6922, 0.2329, 0.395], ["O", 0.4215, 0.8885, 0.6013], ["Be", 0.7047, 0.1822, 0.3156], ["O", 0.6352, 0.9256, 0.6613], ["O", 0.6536, 0.1536, 0.6152], ["Be", 0.2373, 0.0753, 0.4807], ["Be", 0.6332, 0.9599, 0.5164], ["O", 0.6153, 0.6403, 0.7908], ["Be", 0.4916, 0.4988, 0.3481], ["Be", 0.6129, 0.5647, 0.2805], ["Be", 0.6145, 0.5114, 0.7696], ["O", 0.4808, 0.3524, 0.5088], ["O", 0.0166, 0.2362, 0.4513], ["Be", 0.4052, 0.1185, 0.4046], ["O", 0.8111, 0.2939, 0.4357], ["Be", 0.2662, 0.8226, 0.4496], ["O", 0.1107, 0.4016, 0.6506], ["O", 0.2357, 0.7601, 0.5107], ["Be", 0.2992, 0.8464, 0.6444], ["O", 0.3667, 0.5261, 0.8334], ["O", 0.7329, 0.6609, 0.2459], ["Be", 0.1336, 0.637, 0.7239], ["O", 0.3617, 0.7524, 0.8048], ["O", 0.2647, 0.3845, 0.4791], ["O", 0.7522, 0.3336, 0.3356], ["Be", 0.9915, 0.9434, 0.8759], ["O", 0.5526, 0.2641, 0.4014], ["Be", 0.9585, 0.2809, 0.5948], ["O", 0.4397, 0.9171, 0.3052], ["O", 0.587, 0.5213, 0.6384], ["H", 0.1578, 0.7024, 0.3071], ["H", 0.8192, 0.6592, 0.2494], ["H", 0.6778, 0.8434, 0.242], ["H", 0.6915, 0.1809, 0.227], ["H", 0.066, 0.3031, 0.8807], ["H", 0.7154, 0.0445, 0.8892], ["H", 0.7003, 0.2609, 0.8841], ["H", 0.4763, 0.974, 0.8743]]}, "definitions": "The barrier for holes is the channel's valence edge less the insulator's, and that for electrons is the insulator's conduction edge less the channel's. By our own rule, the glass's valence edge passes over one filled level for every 20 anions, which in oxides usually puts it 0.2 to 0.7 eV under the highest, and with nitrogen can put it further. Its conduction edge passes over up to as many empty levels that are spread over fewer than ten atoms.", "run_times": ["r²SCAN and HSE06 on the channel in our DFT code, 2 runs (3 to 12 atoms): 22 to 28 s each on 16 vCPUs (AMD EPYC, Intel Xeon).", "melt, quench and vibrations of the glass with PET-MAD, 6 runs (152 atoms): 3,662 to 5,825 s each on 4 vCPUs (AMD EPYC).", "r²SCAN relaxation of the glass in our DFT code, 6 runs (152 atoms): 61 to 230 s each on 16 vCPUs (AMD EPYC, Intel Xeon).", "levels of the glass in our DFT code, once with HSE06 and twice with dielectric-dependent PBE0, 6 runs (152 atoms): 126 to 235 s each on 16 vCPUs (AMD EPYC, Intel Xeon).", "melt and quench of the film with PET-MAD, 16 runs (180 atoms): 1,250 to 4,261 s each on 4 vCPUs (AMD EPYC, Intel Xeon).", "relaxation of the sheet on the film with PET-MAD and D3, 16 runs (216 atoms): 903 to 1,410 s each on 4 vCPUs (AMD EPYC).", "r²SCAN+rVV10 relaxation of the stack in our DFT code, 16 runs (216 atoms): 51 to 96 s each on 16 vCPUs (AMD EPYC, Intel Xeon)."]}